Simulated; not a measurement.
{"formula": "BaU2O7", "space_group": "I4_1/amd", "property": "refractive index and optical absorption", "method": {"name": "r²SCAN by independent particles, moved to HSE06's gap, without excitons, local fields, phonons or spin–orbit coupling", "program": "dft", "known_error": "In our tests on 54 crystals with direct gaps over 1.2 eV, it missed the refractive index measured below the gap by 3% on average, while Abbe numbers were about a quarter too high, and absorption near the edge was often only half the measured."}, "notes": ["With an empty 5f shell, the real absorption can begin far under HSE06's gap. UO₃'s begins about 1 eV under it (Wei et al., Chem. Sci. 16, 6744, 2025), and uranyl salts absorb from 2.5 eV (Skrodzki et al., Sci. Rep. 8, 11629, 2018), though our HSE06 gives UO₂F₂ a gap of 5.0 eV. If p, d or f levels of uranium form a band edge, spin–orbit coupling mixes them, which can brighten a weak or forbidden transition, though not one that parity forbids. r²SCAN misplaces the f levels of uranium, so the transitions from or to them are unreliable.", "The onsets share the error of HSE06's gap. In our three tests on gaps that end in an empty f level, HSE06 without spin–orbit coupling lay 0 to 1.1 eV above the measured optical gap.", "Coordinates of k are in the reciprocal axes of the conventional cell.", "The remaining notes are on the crystal's structure and ground state.", "Where empty 5f levels set the gap, that in r²SCAN can be far narrower than a hybrid functional's, and we haven't tested it against measurement.", "With spin–orbit coupling a gap in r²SCAN is usually too narrow, so it needn't be nearer the real one than the gap without."], "caution": "Some of these results are doubtful; see the notes after them.", "structure": {"origin_choice": 2, "cell": {"a": 7.16, "c": 11.995}, "sites": [["Ba", "4a", 0, 0.75, 0.125], ["U", "8d", 0, 0, 0.5], ["O", "4b", 0, 0.25, 0.375], ["O", "8e", 0, 0.25, 0.1539], ["O", "16f", 0.2383, 0, 0]], "relaxed_in": "r²SCAN", "starting_structure": "a calculated one from the Materials Project"}, "values": {"refractive_index_at_long_wavelengths": 2.04, "electronic_permittivity": 4.16, "refractive_index_at_589_nm": 2.09, "refractive_index_at_589_nm_by_polarisation": {"across c": 2.18, "along c": 1.9}, "birefringence_at_long_wavelengths": 0.259, "birefringence_at_589_nm": 0.277, "abbe_number": 28, "onset_of_direct_absorption_at_1_per_μm_eV": 4.27, "onset_above_band_gap_eV": 0.25, "onset_of_direct_absorption_at_10_per_μm_eV": 4.46, "direct_absorption_at_589_nm_per_μm": 0, "efficiency_of_an_ideal_solar_cell_0.5_μm_thick_by_direct_absorption_percent": 0.0}, "ground_state": {"method": "r²SCAN", "program": "dft", "energy_above_hull_meV_per_atom": 0, "magnetic_order": "none"}, "notes_on_the_results": {"notes": ["Every transition is moved up by 1.66 eV, which makes the least direct gap 4.04 eV, as in HSE06. The band gap in HSE06 is 4.02 eV, and without phonons nothing is absorbed between the two.", "The transition across r²SCAN's least direct gap, at the zone-boundary point k = (0, 0, 1), is forbidden or nearly so: its Kane energy 2|p|²/m is under 0.01 eV. The first transition at that point whose mean Kane energy is 1 eV or more lies 2.10 eV higher.", "The polarisations' onsets lie close together: their spread, from where one reaches 1 per μm to where all do, is 0.06 eV.", "Up to 11 eV, the mean ε₂, smoothed, has peaks of 2.2 at 4.7 eV, 3.6 at 6.2 eV, 3.7 at 8.0 eV and 5.0 at 10.3 eV.", "Spin–orbit coupling, which is left out, narrows the least direct gap by 0.40 eV, and may move the onsets by as much."]}, "run_times": {"this_property": ["HSE06 single point with band energies (20 atoms, 32 k-points, bands at 2 k-points): 74 s on 16 vCPUs (AMD EPYC).", "r²SCAN single point with independent-particle optics, 2 runs (20 atoms, 75 k-points): 22 s (1 k-point for the optics, 88 empty bands) and 4.8 min (122 empty bands) on 4 vCPUs (AMD EPYC).", "Together these used 41 vCPU-minutes."]}}